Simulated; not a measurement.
{"reaction": "Hf(MeCp)(NEtMe)3 → Hf(MeCp)(NEtMe)2 + NEtMe", "what": "Loss of NEtMe from tris(ethylmethylamido)(methylcyclopentadienyl)hafnium as a radical, in the gas", "ligands": {"MeCp": "methylcyclopentadienyl", "NEtMe": "ethylmethylamido"}, "about": "Each species is calculated as one uncharged molecule in vacuum, in its lowest form found, whatever its form in a real solid, liquid or vapour. Molecules are chosen to fill series, and some have never been made.", "series": ["Loss of NEtMe from M(MeCp)(NEtMe)3 as a radical, in the gas", "Loss of X from Hf(MeCp)X3 as a radical, in the gas", "Loss of NEtMe from Hf(NEtMe)3Z as a radical, in the gas"], "method": {"program": "The DFT code, in Gaussian basis sets, with all electrons and scalar relativity (X2C).", "structures": "Shapes, conformers and spins were searched with the learned potential OrbMol-v2. The lowest few of each spin were then relaxed in PBE0-D3(BJ), which also gave the harmonic vibrations. That used x2c-TZVPPall on C and H, and the energies' basis on other atoms.", "energies": "Single points on those structures, each with a search for lower electronic states, in x2c-TZVPPall (quadruple zeta from K on) with added diffuse functions, and with no counterpoise correction. Open shells are unrestricted, and so is a singlet where that lowers it. Each species has the spin that is lowest in ωB97M-V, which is the main method. ωB97M(2) is a double hybrid. Its second-order term can fail badly for a partly filled d shell, above all in the first row.", "thermal_terms": "An ideal gas at 1 bar, of rigid rotors with PBE0-D3(BJ)'s unscaled harmonic vibrations. The entropy of modes under about 100 cm⁻¹ is damped by Grimme's formula. Only one conformer counts, so entropies and free energies of floppy molecules are rough. All the methods share these terms, and the spin–orbit shift.", "charges_and_bond_orders": "Intrinsic charges and spin populations come from the DFT code's own form of intrinsic atomic orbitals, and bond orders are Wiberg–Mayer indices in similar orbitals.", "spin_orbit_coupling": "Its shift is that of self-consistent two-component PBE0, in a triple-zeta basis with spin–orbit core potentials on heavy atoms. A light degenerate radical has its first-order lowering instead, and a free F, Cl or Br atom has its hydride's shift plus that lowering (an atom's from the DFT code's built-in PBE atom)."}, "check_against_measurements": "This reaction counts as unchecked, as the check had too few cases like it. On 30 measured transition metals' bond enthalpies (nearly all to F, Cl or methyl, and none of them to Zr or Hf), ωB97M-V is off by a mean of 18 kJ/mol (4.8%), and passes the marks that were set beforehand.", "check_of_the_search": "Of 139 random reactions that were searched again, with 2.5 times the effort and other random starts, 0 of 263 species and 2 of 32 saddles came out over 4 kJ/mol lower. The largest fall in a barrier was 41 kJ/mol (13%). The reaction enthalpies moved by a mean of 0.1 kJ/mol (0.04%). That leaves out 1 whose repeat hadn't ended.", "products_less_reactants": {"enthalpy_at_298_K_kJ_per_mol": {"ωB97M-V": 377.8, "PBE0-D3(BJ)": 357.8, "r²SCAN-D4": 348.1, "ωB97M(2)": 383.9}, "agreement": "The 4 values agree on its sign. They span 36 kJ/mol, or 9% of ωB97M-V's.", "its_parts_kJ_per_mol": {"ωB97M-V electronic energy": 389.3, "spin–orbit shift": 0.0, "PBE0-D3(BJ) zero-point energy": -13.6, "heating to 298 K": 2.0}, "PBE0-D3(BJ)_entropy_at_298_K_J_per_mol_K": 219, "ωB97M-V_Gibbs_energy_at_1_bar_kJ_per_mol": {"298 K": 313, "500 K": 269, "700 K": 226}, "D3(BJ)_dispersion's_part_of_PBE0's_value_kJ_per_mol": 35.9}, "the_broken_bond_in_PBE0-D3(BJ)": {"ligand": "NEtMe", "distances_Å": {"Hf–N": 2.055}, "bond_order": 0.92, "relaxed_force_constant_N_per_m": 274, "ligand's_intrinsic_charge_e": -0.35, "ligand's_Bader_charge_e": -0.62, "electronic_energy_to_part_the_unrelaxed_fragments_kJ_per_mol": 398, "their_relaxation_afterwards_kJ_per_mol": {"the rest": -20, "the ligand": -9}}, "ceilings_on_the_rate": {"method": "A rough ceiling, as no path was searched: the equilibrium constant, times the rate at which the two products would rejoin if every collision of hard spheres 5 Å across did so, and at most kT/h. A barrier to rejoining, a change of spin or the need to line up makes the real rate lower, perhaps by powers of ten. It's the forward rate alone, in the high-pressure limit, so a small molecule at a reactor's pressure can be far slower, and a surface far faster. The rates aren't checked against measurements, and an error of 10 kJ/mol changes one 8-fold at 300 °C. The methods share their entropies, whose error can be tenfold too, and isn't in the spread.", "200 °C": {"log10_of_the_rate_per_s": {"ωB97M-V": -20.6, "PBE0-D3(BJ)": -18.4, "r²SCAN-D4": -17.3, "ωB97M(2)": -21.2}, "spread_across_methods_in_powers_of_ten": 4.0, "in_ωB97M-V": {"set_by": "the products' parting", "ΔH_kJ_per_mol": 376, "log10_of_the_prefactor_of_exp(−ΔH/RT)_per_s": 21.0}}, "300 °C": {"log10_of_the_rate_per_s": {"ωB97M-V": -13.4, "PBE0-D3(BJ)": -11.5, "r²SCAN-D4": -10.7, "ωB97M(2)": -13.9}, "spread_across_methods_in_powers_of_ten": 3.3, "in_ωB97M-V": {"set_by": "the products' parting", "ΔH_kJ_per_mol": 375, "log10_of_the_prefactor_of_exp(−ΔH/RT)_per_s": 20.8}}, "400 °C": {"log10_of_the_rate_per_s": {"ωB97M-V": -8.3, "PBE0-D3(BJ)": -6.8, "r²SCAN-D4": -6.0, "ωB97M(2)": -8.8}, "spread_across_methods_in_powers_of_ten": 2.8, "in_ωB97M-V": {"set_by": "the products' parting", "ΔH_kJ_per_mol": 374, "log10_of_the_prefactor_of_exp(−ΔH/RT)_per_s": 20.7}}}, "species": [{"species": "Hf(MeCp)(NEtMe)3", "name": "tris(ethylmethylamido)(methylcyclopentadienyl)hafnium", "formula": "C15H31HfN3", "spin": "singlet", "starts_relaxed": {"by the learned potential": 48, "by DFT, until clearly higher": 2}, "in_PBE0-D3(BJ)": {"bonds_to_the_centre": [{"ligand": "MeCp", "count": 1, "binds": "by 5 of its 5 possible donor atoms", "distances_Å": {"Hf–C": [2.528, 2.528, 2.544, 2.546, 2.546]}, "sum_of_those_bonds'_orders": 1.03, "ligand's_intrinsic_charge_e": -0.38}, {"ligand": "NEtMe", "count": 2, "distances_Å": {"Hf–N": 2.04}, "bond_order": 0.98, "relaxed_force_constant_N_per_m": 293, "ligand's_intrinsic_charge_e": -0.31}, {"ligand": "NEtMe", "count": 1, "distances_Å": {"Hf–N": 2.055}, "bond_order": 0.92, "relaxed_force_constant_N_per_m": 274, "ligand's_intrinsic_charge_e": -0.35}], "angles_degrees": {"MeCp–Hf–N": [113, 117], "N–Hf–N": [102, 105]}, "centre's_charge_e": {"intrinsic": 1.33, "Bader": 2.38}, "dipole_moment_D": 0.43, "highest_filled_level_eV": -5.56, "orbital_gap_eV": 5.32, "zero_point_energy_kJ_per_mol": 1159.8, "entropy_at_298_K_J_per_mol_K": 712, "strongest_harmonic_infrared_bands_[cm⁻¹,km/mol]": [[1017, 241], [1245, 118], [2966, 378], [2973, 134], [3044, 119]], "atoms_Å": "Hf 0.000 0.000 0.000; C -1.820 -0.416 -1.704; C -2.441 0.298 -0.657; C -3.550 -0.180 0.220; C -1.874 1.595 -0.643; C -0.921 1.681 -1.675; C -0.879 0.431 -2.330; H -2.025 -1.442 -1.971; H -4.511 0.192 -0.143; H -3.428 0.169 1.247; H -3.609 -1.269 0.235; H -2.138 2.382 0.047; H -0.313 2.542 -1.905; H -0.241 0.164 -3.159; C 1.200 -3.505 -1.597; C 1.394 -2.795 -0.264; N 0.253 -2.017 0.168; C -0.851 -2.833 0.609; H 2.098 -4.062 -1.873; H 0.992 -2.779 -2.386; H 0.370 -4.213 -1.564; H 1.642 -3.540 0.508; H 2.256 -2.130 -0.343; H -1.656 -2.214 1.016; H -0.544 -3.516 1.416; H -1.290 -3.448 -0.189; C -1.468 -0.463 3.843; C -0.141 -0.320 3.109; N -0.174 0.568 1.967; C -0.310 1.953 2.347; H -1.826 0.495 4.224; H -2.235 -0.868 3.178; H -1.367 -1.140 4.695; H 0.187 -1.307 2.772; H 0.620 0.032 3.824; H -0.136 2.611 1.491; H 0.432 2.227 3.112; H -1.301 2.205 2.752; C 3.230 0.050 -2.558; C 2.434 1.097 -1.789; N 1.870 0.616 -0.549; C 2.880 0.511 0.488; H 3.642 0.475 -3.477; H 4.064 -0.336 -1.970; H 2.590 -0.793 -2.826; H 1.632 1.463 -2.432; H 3.084 1.963 -1.586; H 2.436 0.184 1.431; H 3.670 -0.209 0.236; H 3.366 1.480 0.670"}}, {"species": "Hf(MeCp)(NEtMe)2", "name": "bis(ethylmethylamido)(methylcyclopentadienyl)hafnium", "formula": "C12H23HfN2", "spin": "doublet", "⟨S²⟩_in_ωB97M-V": 0.752, "starts_relaxed": {"by the learned potential": 40, "by DFT, until clearly higher": 2}, "in_PBE0-D3(BJ)": {"bonds_to_the_centre": [{"ligand": "MeCp", "count": 1, "binds": "by 5 of its 5 possible donor atoms", "distances_Å": {"Hf–C": [2.441, 2.461, 2.464, 2.551, 2.565]}, "sum_of_those_bonds'_orders": 1.23, "ligand's_intrinsic_charge_e": -0.39}, {"ligand": "NEtMe", "count": 2, "distances_Å": {"Hf–N": 2.042}, "bond_order": 0.95, "relaxed_force_constant_N_per_m": 287, "ligand's_intrinsic_charge_e": -0.34}], "angles_degrees": {"MeCp–Hf–N": [117, 128], "N–Hf–N": [114]}, "centre's_charge_e": {"intrinsic": 1.03, "Bader": 1.89}, "centre's_intrinsic_spin_population": 0.98, "dipole_moment_D": 0.3, "highest_filled_level_eV": -3.93, "orbital_gap_eV": 3.01, "zero_point_energy_kJ_per_mol": 868.6, "entropy_at_298_K_J_per_mol_K": 616, "strongest_harmonic_infrared_bands_[cm⁻¹,km/mol]": [[1024, 94], [2953, 81], [2975, 280], [3044, 123], [3123, 103]], "atoms_Å": "Hf 0.000 0.000 0.000; C -2.446 -0.067 0.285; C -2.081 -1.427 0.464; C -2.500 -2.561 -0.408; C -1.284 -1.497 1.619; C -1.149 -0.196 2.167; C -1.908 0.682 1.362; H -3.094 0.307 -0.495; H -3.481 -2.937 -0.105; H -2.572 -2.251 -1.452; H -1.798 -3.393 -0.353; H -0.823 -2.391 2.012; H -0.619 0.061 3.071; H -2.011 1.747 1.511; C 2.672 2.906 1.057; C 2.271 2.073 -0.152; N 0.849 1.836 -0.276; C 0.091 3.031 -0.559; H 3.758 3.010 1.108; H 2.326 2.429 1.976; H 2.247 3.911 1.016; H 2.651 2.557 -1.067; H 2.783 1.106 -0.085; H 0.461 3.536 -1.463; H -0.959 2.786 -0.741; H 0.117 3.763 0.259; C 2.487 -3.271 0.599; C 1.280 -2.949 -0.272; N 1.159 -1.553 -0.618; C 2.117 -1.154 -1.633; H 3.424 -3.007 0.104; H 2.524 -4.338 0.830; H 2.434 -2.715 1.537; H 1.326 -3.554 -1.190; H 0.376 -3.260 0.256; H 2.004 -1.760 -2.542; H 3.160 -1.240 -1.301; H 1.960 -0.110 -1.931"}}, {"species": "NEtMe", "name": "ethylmethylaminyl radical", "formula": "C3H8N", "smiles": "CC[N]C", "spin": "doublet", "⟨S²⟩_in_ωB97M-V": 0.754}], "run_times": ["search over shapes, conformers and spins, with the learned potential OrbMol-v2, 3 runs (12 to 50 atoms): 22 to 1,185 s each on 4 vCPUs (AMD EPYC, Intel Xeon).", "PBE0-D3(BJ) relaxations and vibrations, in the DFT code (50 atoms): 932 s on 32 vCPUs (AMD EPYC).", "single points in four functionals, with PBE0's charges and bond orders, in the DFT code (50 atoms): 314 s on 32 vCPUs (AMD EPYC).", "PBE0-D3(BJ) relaxations and vibrations, in the DFT code (38 atoms): 2,082 s on 16 vCPUs (AMD EPYC).", "single points in four functionals, with PBE0's charges and bond orders, in the DFT code (38 atoms): 522 s on 16 vCPUs (AMD EPYC).", "PBE0-D3(BJ) relaxations and vibrations, in the DFT code (12 atoms): 32 s on 4 vCPUs (AMD EPYC).", "single points in four functionals, with PBE0's charges and bond orders, in the DFT code (12 atoms): 47 s on 4 vCPUs (AMD EPYC).", "PBE0 single points without and with spin–orbit coupling, in the DFT code, 2 runs (38 to 50 atoms): 52 to 218 s each on 16 vCPUs (AMD EPYC).", "PBE0 single points without and with spin–orbit coupling, in the DFT code (12 atoms): 33 s on 4 vCPUs (AMD EPYC).", "PBE0-D3(BJ) single points of the two unrelaxed fragments, in the DFT code (38 atoms): 42 s on 16 vCPUs (AMD EPYC)."]}